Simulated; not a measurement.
{"film": "Al3Ta", "face": "Al₃Ta(110)", "precursor": "TaCp(CO)4", "co_reactants": ["AlH3(N(CH3)3)"], "abbreviations": {"CpH": "cyclopentadiene, C5H6", "Cp": "cyclopentadienyl, C5H5"}, "about": "A calculated cycle of thermal atomic layer deposition (ALD), in growth on one face of the film itself, so it says nothing of nucleation on another material. Its values are calculated, and use a measurement only where they say so. The precursor and the process may never have been tried, and volatility wasn't calculated. * marks an adsorbed species, (g) a gas and (s) a solid. Formulas show which atoms are joined, and no multiple bonds.", "caveat": "In rev-vdW-DF2's tests of this slab with Cl, CO and an adatom, a finer k-mesh than the energies' moved an energy of adsorption by up to 0.01 eV (0.7%), a wider cell (where the site was the same) by 0.01 eV (0.6%), and more held layers by 0.04 eV (2.3%), where the percentages are of those energies' mean size.", "series": ["Thermal ALD on Al₃Ta(110) with AlH3(N(CH3)3), in which the metal's precursor changes", "Thermal ALD on Al₃Ta(110) from TaCp(CO)4, in which the co-reactant changes", "Thermal ALD from TaCp(CO)4 and AlH3(N(CH3)3), in which the film or its face changes"], "method": {"slab": "The slab was cut from the crystal at rev-vdW-DF2's lattice (a = 3.846, c = 8.550 Å), and is 8.1 Å thick, with its lowest 57% of atoms held and Al outermost. In rev-vdW-DF2 it had the lowest surface energy of 23 endings of 9 low-index faces that aren't polar, each in its smallest cell, at chemical potentials midway between those of the film's equilibria with its two neighbouring solids.", "dft": "Plane-wave PAW DFT in our DFT code. Each adsorbed fragment and each step was calculated alone on a slab about 11 to 14 Å wide. Learned potentials proposed poses and paths, and rev-vdW-DF2 gave the structures and the adsorbates' harmonic vibrations. r²SCAN+rVV10, optB88-vdW and RPBE are single points on those. optB88-vdW is close kin to rev-vdW-DF2, so their agreement shows little. RPBE has no dispersion, and can leave a molecule unbound on those structures, which acts as a false barrier to its landing, so its kinetics means little for bulky precursors.", "network": "The steps were listed by rule: the loss of each ligand, the scissions of small fragments, chosen transfers of H and of ligands, and the ways to volatile products. A step outside that list may be faster. A metal complex or silane that any of our cycles doses is taken only in the pose in which it lands, even where a step makes it on the face. Some have a form that is lower by 0.2 to about 2 eV, so such a step can be far too slow. A larger ligand breaks down only by the one or two routes that a rough search with the learned potential PET-MAD found easiest, and takes H in one order. That choice matters: for one Ru precursor, adding other cycles' carbon fragments cut the growth 7 to 600 times, and the precursor's own deposition thousands of times. The co-reactant by itself runs on all this cycle's steps, which depend on the precursor's ligands, so its own deposit, and whether growth counts as self-limited, can differ greatly between cycles on one face.", "rates": "Harmonic transition-state theory, on the adsorbates' own modes less a saddle's lowest, with those under 50 cm⁻¹ raised to that, and ideal gases with their full entropy. There's no tunnelling, and equivalent paths count once. Diffusion and a molecule's landing in its adsorbed state are assumed to have no barrier. An atom joins or leaves a solid, with no barrier, as a bare adatom. On a flat face a lone one usually lies well above the solid, so the last ligand may leave more easily at a real step or island. A metal atom can also do so with one of the face's O, as at a kink, and in a further run with one halogen. Either can give etching, which may or may not be real. Where DFT's layers of a compound film's own elements, or of Al or Zn, gather into islands, atoms also pass straight between those and the solids, which can speed etching as well as growth, though a step's values are a lone adatom's. Other atoms first have to leave theirs.", "simulation": "Our own mean-field rate equations, with 15 sites a nm² and nothing fitted to measurements, ran from the clean face for up to 100 cycles. Residues can go on building up for thousands, so even a growth that isn't marked as still changing may later fall, or stop. By-products never return, one with a metal, Si or B but no C or H leaves no faster than its vapour pressure in that functional allows (where it isn't also a reactant, and the calculated solids and 100 Pa of O2 can make it up; RPBE's is often many powers of ten above the others', and can give false etching), and the face keeps its structure. In a cycle, residues stay on top and block the face, and a solid that their chemical potentials favour is only noted. The precursor was also run by itself, on the steps that all its cycles on this face share, and once more with its metal's carbides, nitrides, oxides and phosphides free to grow and one atomic layer of the film within reach. Any carbon of its own can also become graphite, with no barrier, in a third such run, and in no other. In those three its own O, and its N except on a nitride, are crowded as its other fragments are. No other solid has a surface of its own, so the model can miss the growth of an oxide that ends a real window. The cycles ended sooner only where they repeated exactly, or were very slow to integrate. Any others are marked as still changing if their deposit varied by over 5% plus 0.005 atoms a nm² in the last 30, unless they swing. A swing's mean can depend on the time steps. The metal and each calculated compound of the film's two elements can grow, with no barrier to nucleation or to mixing, though a bare metal atom reaches a compound only through its pure solid, and one atomic layer of the earlier film can react in each cycle, or in the whole of a reactant's run by itself. Many windows rest on that depth. Bare foreign adatoms that are under 1e-20 a site name no solid, unless the face also holds islands of them, or bare carbon chains.", "crowding": "A fragment's binding weakens as in DFT's layers of it, or of one with the same two or more atoms other than H, and steeply beyond the densest, which a small cell can make too sharp for a large ligand. Any other, and NH3, is raised by the layer's spreading pressure times its van der Waals footprint, and if it's volatile by at most its binding. Any attraction in DFT's layers is left out, unless single atoms gather into islands. A gas with a calculated vapour pressure counts as volatile above 1e-4 Pa, a sharp switch that can itself start or stop the growth. Only this cycle's own layers lend their curves, so another cycle on this face may crowd the same fragment differently. A molecule that may lie on top of the layer takes almost no room, so one that evaporates slowly can pile up past a layer. A metal complex's saddle is raised as its reactants are, and any other by the mean of its two sides. There are no hydrogen bonds between unlike species, so NH3 and H2O are hindered too much. In 5678 of our rev-vdW-DF2 calculations of a fragment or a saddle in a layer of another, made after this rule was chosen, the mean rise was 0.52 eV, and 0.80 eV by this rule, whose mean error was 0.50 eV (77% of the rises' mean size). 40% of those layers were of O, CO, Cl or F, and 75% on pure metals. A full layer can jam, since a step's products need their whole size in it, which can give a false lack of growth. Growth can be very sensitive to those sizes: making one residue 7% smaller cut one cycle's a hundredfold, and giving fragments that differ only in H their own sizes, in place of one, moved some onsets by over 200 K, in several functionals alike. The model also assumes that H crowds only H, that bare metal atoms crowd only each other, that a co-reactant's own O, N, halogen, Si, B, Al or Zn species crowd only each other (but for O beside a halide or oxide precursor), and that all the rest crowd each other. In DFT's layers those groups do crowd each other. The assumption stands in for a real layer's defects and for reactions on top of it, so the groups' amounts can add up to more than a real face holds. One further run has a single group. Where a layer was calculated in two cells, and its lone fragment binds more strongly in the wider one than in the narrower, that gain is left out, as is any smaller repulsion. Once off its Al, the alane's amine is crowded with the precursor's residues, on its own layer's curve, but is raised by at most its binding."}, "checks_against_measurements": ["This model missed our pass mark against published processes (70% of each outcome right, and temperatures within 50 K, better than guessing their median and 75% in order). So did an earlier version, whose cases guided its changes. It ran at its own doses, on flat faces, and is fitted to no case, but wasn't built blind to any. Growth counted, self-limited or not, at any temperature that the paper tried, unless one foreign solid stayed favoured. The figures are rev-vdW-DF2's. Its new cases are too few for a pass. Of 6 processes that grew the metal, it grew it in 3, but all of those are just old cases with one more dose. In 6 that grew an oxide or a nitride, it grew no metal, but nothing else either. For 7 precursors, its temperatures of decomposition were a mean 219 K from the published ones (42% of the absolute temperature; +162 K with its sign), or 120 K (23%; +40 K) if their carbon can become graphite, against 85 K for guessing their median. Many of the published ones are only upper bounds, and one is disputed. On the old cases, which are no test of the changes, it grew the metal in 19 of the 24 that did (RPBE in 4, and rev-vdW-DF2 in 2 if every adsorbate crowds every other), and wrongly in 3 of the 11 that didn't. It was off by 78 K (16%; +58 K) in 18 lowest reported temperatures of growth, against 47 K for guessing, and by 267 K (50%; +255 K) in 8 of decomposition, or 126 K (24%; +37 K) with graphite, against 86 K. Temperatures outside 50 to 650 °C count as those ends, and without graphite 9 of the 15 precursors didn't decompose below 650 °C. Most of the processes that grew the metal burn the ligands of Ru, Rh or Ir, and none confirms the model's growth from a chloride, or of a silicide or an aluminide.", "Against the tabulated enthalpies of 26 whole reactions of 12 precursors (halides, carbonyls and RuO₄), for each molecule of precursor, the mean absolute error was 1.57 eV (47% of the mean size) in rev-vdW-DF2, 1.59 (47%) in r²SCAN+rVV10, 1.94 (57%) in optB88-vdW and 1.76 (52%) in RPBE. Every one was too far uphill in every method, so the methods' spread doesn't show this error. VASP repeated three of them in all but RPBE, and was a further 0.05 to 0.36 eV uphill (2% to 13% of the error). In rev-vdW-DF2, 93 differences between them of over 0.3 eV (5.1 on average) were 15% off, and 95% had the right sign. So rev-vdW-DF2 missed our pass mark (0.5 eV and 15%). For 3 that burn two precursors' ligands, the mean absolute error was 5.53 eV (8.9% of the mean size) in rev-vdW-DF2, 4.46 (7.1%) in r²SCAN+rVV10, 5.67 (9.1%) in optB88-vdW and 4.88 (7.8%) in RPBE. So rev-vdW-DF2 missed our pass mark (the same).", "Against 15 barriers of small molecules on Ru, Rh, Ir and NiAl, derived from measurements (three are those of functionals that match molecular beams, one of them RPBE), the mean absolute error was 0.41 eV (46% of the mean size) in rev-vdW-DF2, 0.50 (55%) in r²SCAN+rVV10, 0.35 (39%) in optB88-vdW and 0.16 (18%) in RPBE. On average rev-vdW-DF2 put the 7 from the gas 0.56 eV (77%) too low, the 5 splittings on the surface 0.29 eV (31%) too low and the 3 recombinations 0.28 eV (22%) too high. In rev-vdW-DF2, 29 differences between them of over 0.2 eV (0.87 on average) were 58% off, and 86% had the right sign. So rev-vdW-DF2 missed our pass mark (0.2 eV and 25%, with differences under 50% off and 85% right in sign). RPBE met it. Trends between faces are barely tested. No measured case had a halogen, a precursor or a large ligand, or was on Mo or a silicide.", "Against 9 binding energies of H, O and small molecules on Ru, Rh and Ir, derived from measurements, the mean absolute error was 0.33 eV (29% of the mean size) in rev-vdW-DF2, 0.49 (43%) in r²SCAN+rVV10, 0.33 (29%) in optB88-vdW and 0.29 (25%) in RPBE. In rev-vdW-DF2, all of them were too strong. RPBE's error is mostly that of NH₃ and two alkanes, which it binds too weakly or not at all. So rev-vdW-DF2 missed our pass mark (0.2 eV and 25%, with differences under 50% off and 85% right in sign). Trends between faces are barely tested. No measured case had a halogen, a precursor or a large ligand, or was on Mo or a compound."], "this_network": {"fragments": 102, "steps": {"with a saddle": 149, "with an estimated top": 5, "dropped, since a fragment of theirs falls apart by itself": 1}, "layers": 21}, "how_steps_are_given": "All are for the bare face, and count from reactants that lie apart, so crowding changes them. A rate is the constant times each reactant's coverage, and a landing's is for one site at its dose's pressure. The bonds and the prefactor are rev-vdW-DF2's, and the prefactor goes with the electronic barrier at 300 °C. The lists of fastest steps rank only scissions, chosen transfers and desorption, and not additions or most other reverse steps, which may be faster.", "cycle": {"simulation": "rev-vdW-DF2's at 400 °C", "outcome": "the cycles deposit an excess of the co-reactant's metal; the co-reactant by itself, from the clean face, goes on depositing its own metal", "route": "A closed route for one unit of film, which doesn't run at any useful rate. It's pieced together from the commonest steps in any of that simulation's cycles, with a preference for taking up a co-reactant and for ordinary by-products.", "net": {"reaction": "TaCp(CO)4(g) + 3 AlH3(N(CH3)3)(g) → Al3Ta(s) + CpH(g) + 3 N(CH3)3(g) + 4 CO(g) + 4 H2(g)", "electronic energy, and free energy at 200, 300 and 400 °C with each gas at 1 bar, in eV": {"rev-vdW-DF2": [2.83, -2.46, -3.49, -4.51], "r²SCAN+rVV10": [2.86, -2.43, -3.46, -4.48], "optB88-vdW": [3.39, -1.9, -2.92, -3.95], "RPBE": [1.51, -3.78, -4.81, -5.83]}, "agreement": "The functionals agree on the sign at 300 °C, where they differ by up to 1.89 eV, or 51% of its mean size.", "by_other_methods": {"about": "Enthalpy at 298 K, partly from measurement. The gases and the solid's free atoms are in each method, in Gaussians, with rev-vdW-DF2's vibrations. The atoms condense by their elements' measured enthalpies of sublimation (CRC Handbook, 2000), and a compound forms from its elements in rev-vdW-DF2. It has no spin–orbit coupling, whose lowering of a heavy atom would put deposition further downhill. No rate or simulation uses it. Against the tabulated enthalpies of 12 reductions of gaseous halides and oxides by H₂, the mean absolute error was 0.46 eV (20% of the mean size) in ωB97M-V, 0.55 (23%) in ωB97M(2) and 0.35 (15%) in CCSD(T). So ωB97M-V missed our pass mark (0.5 eV and 15%). On the 26 reactions by which the slabs' methods were checked, the mean absolute error was 0.72 eV (21% of the mean size) in ωB97M-V, 0.85 (25%) in ωB97M(2) and 0.32 (9.4%) in CCSD(T). On the 3 that burn ligands, the mean absolute error was 1.68 eV (2.7% of the mean size) in ωB97M-V, 1.68 (2.7%) in ωB97M(2) and 0.32 (2.1%) in CCSD(T) (on the 1 that gave a value). No scored case had Rh or Ir.", "enthalpy_at_25_°C_eV": {"CCSD(T)": 1.49, "ωB97M-V": 1.31, "ωB97M(2)": 2.26}}}, "doses": [{"dose": "TaCp(CO)4", "sum": "TaCp(CO)4(g) + Ta(Cp)* + 3 Al* → Al3Ta(s) + Ta(cyclo[CCHCHCHCH])* + CpH(g) + 4 CO(g)", "steps": [{"step": "TaCp(CO)4(g) → TaCp(CO)4*", "rev-vdW-DF2": [-0.85, 0.0, 3.6, 3.6, 3.6], "r²SCAN+rVV10": [-0.93, 0.0, 3.6, 3.6, 3.6], "optB88-vdW": [-0.89, 0.0, 3.6, 3.6, 3.6], "RPBE": [1.12, 1.12, -14.2, -12.0, -10.4]}, {"step": "TaCp(CO)4* → Ta(CO)4* + (Cp)*", "rev-vdW-DF2": [-1.1, 0.75, 6.0, 7.3, 8.3], "r²SCAN+rVV10": [-1.06, 0.91, 4.3, 5.9, 7.1], "optB88-vdW": [-1.07, 0.64, 7.3, 8.3, 9.1], "RPBE": [-1.45, 0.57, 8.0, 9.0, 9.6], "bonds_at_the_saddle": "Ta–C 2.61 Å", "log10_prefactor": 13.9}, {"step": "Ta(CO)4* → Ta(CO)3* + CO*", "rev-vdW-DF2": [0.18, 0.49, 7.9, 8.9, 9.5], "r²SCAN+rVV10": [0.28, 0.59, 6.8, 8.0, 8.7], "optB88-vdW": [0.18, 0.49, 7.9, 8.8, 9.5], "RPBE": [-0.08, 0.38, 9.1, 9.8, 10.4], "bonds_at_the_saddle": "Ta–C 2.32 Å", "log10_prefactor": 13.1}, {"step": "Ta(Cp)* → Ta(cyclo[CCHCHCHCH])* + H*", "rev-vdW-DF2": [0.81, 1.74, -4.2, -1.2, 0.8], "r²SCAN+rVV10": [0.97, 1.92, -6.0, -2.8, -0.5], "optB88-vdW": [0.79, 1.8, -4.7, -1.7, 0.4], "RPBE": [1.0, 1.95, -6.4, -3.0, -0.7], "bonds_at_the_saddle": "C–H 1.58 Å", "log10_prefactor": 14.1}, {"step": "Ta(CO)3* → Ta(CO)2* + CO*", "rev-vdW-DF2": [0.88, 1.48, -2.8, -0.1, 1.8], "r²SCAN+rVV10": [1.07, 1.56, -3.7, -0.8, 1.2], "optB88-vdW": [0.9, 1.52, -3.2, -0.4, 1.5], "RPBE": [1.03, 1.57, -3.8, -0.9, 1.1], "bonds_at_the_saddle": "Ta–C 3.12 Å", "log10_prefactor": 12.9}, {"step": "(Cp)* + H* → CpH*", "rev-vdW-DF2": [0.12, 0.69, 5.7, 7.0, 7.9], "r²SCAN+rVV10": [0.15, 0.69, 5.8, 7.0, 7.9], "optB88-vdW": [0.12, 0.79, 4.7, 6.1, 7.1], "RPBE": [0.13, 0.79, 4.7, 6.1, 7.2], "bonds_at_the_saddle": "C–H 1.41 Å", "log10_prefactor": 13.1}, {"step": "CpH* → CpH(g)", "rev-vdW-DF2": [0.91, 0.91, 8.3, 9.8, 10.9], "r²SCAN+rVV10": [0.89, 0.89, 8.5, 10.0, 11.0], "optB88-vdW": [0.96, 0.96, 7.7, 9.4, 10.5], "RPBE": [0.06, 0.06, 13.0, 13.1, 13.1], "log10_prefactor": 17.8}, {"step": "Ta(CO)2* → Ta(CO)* + CO*", "rev-vdW-DF2": [0.92, 1.43, -2.5, 0.2, 2.0], "r²SCAN+rVV10": [1.0, 1.53, -3.5, -0.7, 1.3], "optB88-vdW": [0.98, 1.43, -2.4, 0.2, 2.1], "RPBE": [1.22, 1.44, -2.5, 0.1, 2.0], "bonds_at_the_saddle": "Ta–C 3.31 Å", "log10_prefactor": 12.8}, {"step": "Ta(CO)* → Ta* + CO*", "rev-vdW-DF2": [1.26, 1.64, -3.4, -0.3, 1.8], "r²SCAN+rVV10": [1.44, 1.82, -5.3, -1.9, 0.5], "optB88-vdW": [1.28, 1.6, -3.0, 0.0, 2.1], "RPBE": [1.19, 1.45, -1.3, 1.4, 3.3], "bonds_at_the_saddle": "Ta–C 3.27 Å", "log10_prefactor": 14.1}, {"step": "CO* → CO(g)", "times": "4", "rev-vdW-DF2": [0.96, 0.96, 6.3, 7.9, 9.0], "r²SCAN+rVV10": [0.94, 0.94, 6.5, 8.1, 9.2], "optB88-vdW": [0.9, 0.9, 6.9, 8.4, 9.5], "RPBE": [0.51, 0.51, 11.1, 11.9, 12.4], "log10_prefactor": 16.4}, {"step": "Ta* → Ta(s)", "reaction_energy_eV": {"rev-vdW-DF2": -2.2, "r²SCAN+rVV10": -2.41, "optB88-vdW": -2.14, "RPBE": -2.03}}, {"step": "2 Ta(s) + Al* → Ta2Al(s)", "times": "1/2", "reaction_energy_eV": {"rev-vdW-DF2": -0.96, "r²SCAN+rVV10": -1.23, "optB88-vdW": -0.92, "RPBE": -1.01}}, {"step": "1/5 Ta2Al(s) + Al* → 2/5 Al3Ta(s)", "times": "5/2", "reaction_energy_eV": {"rev-vdW-DF2": -0.61, "r²SCAN+rVV10": -0.75, "optB88-vdW": -0.59, "RPBE": -0.6}}]}, {"dose": "AlH3(N(CH3)3)", "sum": "3 AlH3(N(CH3)3)(g) + Ta(cyclo[CCHCHCHCH])* → Ta(Cp)* + 3 Al* + 3 N(CH3)3(g) + 4 H2(g)", "steps": [{"step": "AlH3(N(CH3)3)(g) → AlH3(N(CH3)3)*", "times": "3", "rev-vdW-DF2": [-1.6, 0.0, 4.9, 4.9, 4.9], "r²SCAN+rVV10": [-1.83, 0.0, 4.9, 4.9, 4.9], "optB88-vdW": [-1.53, 0.0, 4.9, 4.9, 4.9], "RPBE": [-0.76, 0.0, 4.9, 4.9, 4.9]}, {"step": "AlH3(N(CH3)3)* → AlH2(N(CH3)3)* + H*", "times": "3", "rev-vdW-DF2": [0.34, 0.34, 9.8, 10.5, 11.0], "r²SCAN+rVV10": [0.35, 0.35, 9.7, 10.4, 10.9], "optB88-vdW": [0.36, 0.36, 9.6, 10.3, 10.8], "RPBE": [0.3, 0.3, 10.2, 10.8, 11.3], "bonds_at_the_saddle": "Al–H 2.75 Å", "log10_prefactor": 13.5}, {"step": "AlH2(N(CH3)3)* → AlH(N(CH3)3)* + H*", "times": "3", "rev-vdW-DF2": [0.62, 0.62, 6.9, 8.1, 9.0], "r²SCAN+rVV10": [0.71, 0.71, 6.0, 7.4, 8.3], "optB88-vdW": [0.64, 0.64, 6.8, 8.0, 8.9], "RPBE": [0.61, 0.61, 7.1, 8.3, 9.1], "bonds_at_the_saddle": "Al–H 2.81 Å", "log10_prefactor": 13.6}, {"step": "AlH(N(CH3)3)* → Al(N(CH3)3)* + H*", "times": "3", "rev-vdW-DF2": [0.46, 0.47, 8.0, 8.9, 9.5], "r²SCAN+rVV10": [0.58, 0.58, 6.9, 7.9, 8.7], "optB88-vdW": [0.46, 0.46, 8.2, 9.0, 9.6], "RPBE": [0.27, 0.43, 8.4, 9.2, 9.7], "bonds_at_the_saddle": "Al–H 2.94 Å", "log10_prefactor": 13.0}, {"step": "Ta(cyclo[CCHCHCHCH])* + H* → Ta(Cp)*", "rev-vdW-DF2": [-0.81, 0.94, 3.4, 5.2, 6.4], "r²SCAN+rVV10": [-0.97, 0.95, 3.3, 5.0, 6.3], "optB88-vdW": [-0.79, 1.01, 2.6, 4.5, 5.8], "RPBE": [-1.0, 0.95, 3.3, 5.0, 6.3], "bonds_at_the_saddle": "C–H 1.58 Å", "log10_prefactor": 13.4}, {"step": "Al(N(CH3)3)* → Al* + N(CH3)3*", "times": "3", "rev-vdW-DF2": [-0.45, 0.22, 10.9, 11.3, 11.5], "r²SCAN+rVV10": [-0.45, 0.31, 9.9, 10.5, 10.8], "optB88-vdW": [-0.47, 0.19, 11.2, 11.5, 11.7], "RPBE": [-0.23, 0.18, 11.4, 11.7, 11.8], "bonds_at_the_saddle": "Al–N 3.11 Å", "log10_prefactor": 13.2}, {"step": "N(CH3)3* → N(CH3)3(g)", "times": "3", "rev-vdW-DF2": [1.08, 1.08, 6.1, 7.9, 9.1], "r²SCAN+rVV10": [1.17, 1.17, 5.2, 7.2, 8.5], "optB88-vdW": [1.14, 1.14, 5.6, 7.4, 8.7], "RPBE": [0.29, 0.29, 13.0, 13.1, 13.1], "log10_prefactor": 17.4}, {"step": "2 H* → H2*", "times": "4", "rev-vdW-DF2": [-0.18, 0.82, 4.8, 6.3, 7.4], "r²SCAN+rVV10": [-0.15, 0.85, 4.4, 6.0, 7.1], "optB88-vdW": [-0.17, 0.86, 4.4, 5.9, 7.1], "RPBE": [-0.28, 0.8, 5.0, 6.5, 7.5], "bonds_at_the_saddle": "H–H 1.22 Å", "log10_prefactor": 13.5}, {"step": "H2* → H2(g)", "times": "4", "rev-vdW-DF2": [0.06, 0.06, 11.6, 11.5, 11.5], "r²SCAN+rVV10": [0.05, 0.05, 11.6, 11.5, 11.5], "optB88-vdW": [0.07, 0.07, 11.5, 11.4, 11.4], "RPBE": [-0.01, 0.0, 12.3, 12.1, 12.0], "log10_prefactor": 12.0}]}]}, "competing_reactions": {"fastest_steps_of_each_reactant_and_ligand": {"TaCp(CO)4*": [{"step": "TaCp(CO)4* → TaCp(CO)4(g)", "rev-vdW-DF2": [0.85, 0.85, 9.7, 11.2, 12.3], "r²SCAN+rVV10": [0.93, 0.93, 8.9, 10.6, 11.7], "optB88-vdW": [0.89, 0.89, 9.3, 10.9, 12.0], "RPBE": [-1.12, 0.0, 13.0, 13.1, 13.1], "log10_prefactor": 18.7}, {"step": "TaCp(CO)4* → TaCp(CO)3* + CO*", "rev-vdW-DF2": [-1.1, 0.27, 8.8, 9.3, 9.6], "r²SCAN+rVV10": [-1.11, 0.28, 8.7, 9.2, 9.5], "optB88-vdW": [-1.07, 0.21, 9.4, 9.8, 10.0], "RPBE": [-1.16, 0.24, 9.1, 9.5, 9.8], "bonds_at_the_saddle": "Ta–C 3.09 Å", "log10_prefactor": 11.7}, {"step": "TaCp(CO)4* → Ta(CO)4* + (Cp)*", "values": "as above"}], "AlH3(N(CH3)3)*": [{"step": "AlH3(N(CH3)3)* → AlH2(N(CH3)3)* + H*", "values": "as above"}, {"step": "AlH3(N(CH3)3)* → AlH3* + N(CH3)3*", "rev-vdW-DF2": [-0.23, 0.57, 7.3, 8.3, 9.1], "r²SCAN+rVV10": [-0.2, 0.7, 6.0, 7.3, 8.1], "optB88-vdW": [-0.26, 0.55, 7.6, 8.6, 9.3], "RPBE": [-0.22, 0.46, 8.5, 9.3, 9.9], "bonds_at_the_saddle": "Al–N 2.75 Å", "log10_prefactor": 13.4}, {"step": "AlH3(N(CH3)3)* → AlH3(N(CH3)3)(g)", "rev-vdW-DF2": [1.6, 1.6, 1.2, 4.1, 6.1], "r²SCAN+rVV10": [1.83, 1.83, -1.2, 2.1, 4.4], "optB88-vdW": [1.53, 1.53, 2.0, 4.7, 6.6], "RPBE": [0.76, 0.76, 10.2, 11.5, 12.4], "log10_prefactor": 18.2}], "(Cp)*": [{"step": "(Cp)* → cyclo[CCHCHCHCH]* + H*", "rev-vdW-DF2": [0.9, 1.55, -2.2, 0.4, 2.2], "r²SCAN+rVV10": [0.96, 1.54, -2.1, 0.5, 2.3], "optB88-vdW": [0.85, 1.66, -3.4, -0.6, 1.4], "RPBE": [0.92, 1.75, -4.3, -1.4, 0.7], "bonds_at_the_saddle": "C–H 1.59 Å", "log10_prefactor": 14.0}], "CO*": [{"step": "CO* → CO(g)", "values": "as above"}, {"step": "CO* → C* + O*", "rev-vdW-DF2": [-0.78, 0.78, 4.2, 5.5, 6.5], "r²SCAN+rVV10": [-0.87, 0.84, 3.4, 4.9, 6.0], "optB88-vdW": [-0.95, 0.67, 5.3, 6.5, 7.3], "RPBE": [-0.39, 1.1, 0.7, 2.7, 4.0], "bonds_at_the_saddle": "C–O 1.84 Å", "log10_prefactor": 12.3}], "N(CH3)3*": [{"step": "N(CH3)3* → N(CH3)3(g)", "values": "as above"}, {"step": "N(CH3)3* → CH3N(CH2)CH3* + H*", "rev-vdW-DF2": [0.32, 1.51, -1.8, 0.7, 2.5], "r²SCAN+rVV10": [0.39, 1.55, -2.3, 0.3, 2.2], "optB88-vdW": [0.28, 1.57, -2.4, 0.2, 2.1], "RPBE": [0.43, 1.65, -3.3, -0.5, 1.5], "bonds_at_the_saddle": "C–H 1.50 Å", "log10_prefactor": 14.0}]}, "the_precursor_alone": {"gases_given_off_less_taken_up_per_nm2": {"CO(g)": 12, "TaCp(CO)4(g)": -2.9, "H2(g)": 0.4, "CpH(g)": 0.028}, "left_on_each_nm2": {"Ta(Cp)*": 2.0, "Ta(cyclo[CCHCHCHCH])*": 0.84, "Al*": 0.29}, "one_of_its_routes": "TaCp(CO)4(g) → Ta(Cp)* + 4 CO(g)", "steps": [{"step": "TaCp(CO)4(g) → TaCp(CO)4*", "values": "as above"}, {"step": "TaCp(CO)4* → TaCp(CO)3* + CO*", "values": "as above"}, {"step": "TaCp(CO)3* → TaCp(CO)2* + CO*", "rev-vdW-DF2": [-0.15, 1.15, 1.1, 3.2, 4.7], "r²SCAN+rVV10": [-0.13, 1.31, -0.6, 1.9, 3.6], "optB88-vdW": [-0.07, 1.18, 0.8, 3.0, 4.6], "RPBE": [-0.27, 0.95, 3.3, 5.0, 6.3], "bonds_at_the_saddle": "Ta–C 2.27 Å", "log10_prefactor": 13.4}, {"step": "TaCp(CO)2* → TaCp(CO)* + CO*", "rev-vdW-DF2": [0.16, 0.55, 7.2, 8.2, 8.9], "r²SCAN+rVV10": [0.23, 0.57, 6.9, 8.0, 8.7], "optB88-vdW": [0.23, 0.6, 6.7, 7.8, 8.5], "RPBE": [0.3, 0.73, 5.3, 6.6, 7.6], "bonds_at_the_saddle": "Ta–C 2.52 Å", "log10_prefactor": 13.0}, {"step": "TaCp(CO)* → Ta(Cp)* + CO*", "rev-vdW-DF2": [1.15, 1.67, -4.4, -1.3, 0.9], "r²SCAN+rVV10": [1.24, 1.86, -6.3, -2.9, -0.4], "optB88-vdW": [1.17, 1.68, -4.4, -1.3, 0.9], "RPBE": [0.85, 1.67, -4.3, -1.2, 1.0], "bonds_at_the_saddle": "Ta–O 2.76 Å", "log10_prefactor": 13.5}, {"step": "CO* → CO(g)", "times": "4", "values": "as above"}]}, "by_thermodynamics": {"about": "Each reactant's most favourable overall reaction by itself or with the film, whatever its rate, among the calculated solids and this network's gases, by rev-vdW-DF2's free energy at 300 °C.", "TaCp(CO)4": {"reaction": "40/13 Al3Ta(s) + TaCp(CO)4(g) → 4/3 Al2O3(s) + 1.641 Al4C3(s) + 53/13 TaC(s) + 5/2 H2(g)", "electronic energy, and free energy at 200, 300 and 400 °C with each gas at 1 bar, in eV": {"rev-vdW-DF2": [-19.37, -19.75, -19.68, -19.61], "r²SCAN+rVV10": [-20.83, -21.21, -21.14, -21.07], "optB88-vdW": [-20.74, -21.12, -21.04, -20.98], "RPBE": [-13.21, -13.59, -13.51, -13.45]}, "agreement": "The functionals agree on the sign at 300 °C, where they differ by up to 7.63 eV, or 40% of its mean size."}, "AlH3(N(CH3)3)": {"reaction": "12/13 Al3Ta(s) + AlH3(N(CH3)3)(g) → 9/13 Al4C3(s) + AlN(s) + 12/13 TaC(s) + 6 H2(g)", "electronic energy, and free energy at 200, 300 and 400 °C with each gas at 1 bar, in eV": {"rev-vdW-DF2": [-2.83, -6.45, -6.98, -7.53], "r²SCAN+rVV10": [-2.88, -6.49, -7.02, -7.57], "optB88-vdW": [-3.27, -6.88, -7.42, -7.97], "RPBE": [-1.43, -5.05, -5.58, -6.13]}, "agreement": "The functionals agree on the sign at 300 °C, where they differ by up to 1.84 eV, or 27% of its mean size."}}, "decomposition_in_the_gas": {"method": "Single points in Gaussian bases in our DFT code, on PBE0-D3(BJ) structures, for the single steps that a search with the learned potential OrbMol-v2 found likeliest. Saddles have transition-state theory's rates, and bonds that break without one a ceiling, from rejoining at every collision. Surfaces, chains and routes of several steps aren't counted, and can be far faster. Against 5 measured rates of silanes' and aluminium alkyls' eliminations at high pressure, the rates were off by a mean factor of 18.1 in ωB97M-V, 19.8 in PBE0-D3(BJ) and 86.0 in r²SCAN-D4. So ωB97M-V missed our pass mark (tenfold, with differences under 50% off and 85% right in sign). No transition metal's rate was checked, nor the slowing at low pressure. These rates aren't in the simulation.", "TaCp(CO)4": {"fastest_at_400_°C": "TaCp(CO)4 → TaCp(CO)3 + CO", "doubts": ["Some of these results are doubtful; see the notes after them."], "log10 of a ceiling on the calculated channels' forward rate per second at 200, 300 and 400 °C": {"ωB97M-V": [-0.8, 2.6, 4.9], "PBE0-D3(BJ)": [-5.3, -1.1, 1.8], "r²SCAN-D4": [-6.6, -2.2, 0.9], "ωB97M(2)": [-4.7, -0.6, 2.2], "CCSD(T)": [-3.4, 0.5, 3.1]}, "notes_on_the_results": {"doubts": ["The fastest channel, TaCp(CO)4 → TaCp(CO)3 + CO, needs a change of spin, so its real rate may be lower by many powers of ten."]}}, "AlH3(N(CH3)3)": {"fastest_at_400_°C": "AlH3(N(CH3)3) → AlH3 + N(CH3)3", "log10 of a ceiling on the calculated channels' forward rate per second at 200, 300 and 400 °C": {"ωB97M-V": [2.3, 4.2, 5.3], "PBE0-D3(BJ)": [2.3, 4.2, 5.3], "r²SCAN-D4": [2.0, 4.1, 5.2], "ωB97M(2)": [2.2, 4.2, 5.3], "CCSD(T)": [2.1, 4.1, 5.3]}}}}, "simulated_growth": {"about": "Simulated every 25 °C. Growth is the metal's atoms a nm² in the last cycle, and counts from 0.15. It's unlimited, as in chemical vapour deposition, if it's over 30 or if a dose of the precursor by itself still deposits over a quarter as much after 200 to 1,900 s of it, on the shared steps, which lack any traps or routes that this cycle's add. That deposit may then still be changing, by tenfold or more. What one reactant deposits otherwise is named at about that share, and etching is a net loss of the metal. Such rates assume an endless supply of gas. Self-limited growth needn't be saturated, since the cycle may clear the residues that stop a reactant by itself. A window is where growth is self-limited, the metal's share of the deposit is within 9 at.% of the film's, the precursor doesn't go on depositing with its residues, and no foreign solid is named. One is named only if it's favoured at the end of every dose (in unlimited growth, of the precursor's), among the elements and the incomplete set of compounds, nearly all binary, that were calculated. The face also has to hold over one atom a nm² of each of its foreign elements, even if only in whole ligands, so a solid may be favoured within a window too. Of several, the one that gains most for each of its atoms is named, though another may be more stable. All four functionals put every checked deposition from a halide, a carbonyl or RuO4 too far uphill, by about half of its enthalpy's mean size, so a lack of growth, or etching, may be false even where they agree.", "doubt": "The precursor's carbon has no sink in the model's main runs, so any that stays shuts the face, and limits the growth by assumption. A lack of deposition by the precursor alone, or a window's upper end, is therefore no sign that it's stable. In the other limit, if its carbon can also become graphite with no barrier, which may be too easy, the precursor alone first goes on depositing at 550 °C in rev-vdW-DF2. Near or below the simulated amounts of H*, DFT's layers rebuild the face or react, so their saturation is unsure, and a real face may go on reacting.", "rev-vdW-DF2": {"outcomes": {"50 to 75 °C": "no growth of Al3Ta, with solid C favoured", "100 °C": "no growth of Al3Ta, with solid C favoured; the co-reactant by itself, from the clean face, goes on depositing its own metal", "125 to 175 °C": "the cycles deposit an excess of the co-reactant's metal, with solid C favoured; the co-reactant by itself, from the clean face, goes on depositing its own metal", "200 to 225 °C": "the cycles deposit an excess of the co-reactant's metal, with solid Al2O3 favoured; the co-reactant by itself, from the clean face, goes on depositing its own metal", "250 to 300 °C": "the cycles deposit an excess of the co-reactant's metal, with solid Al4C3 favoured; the co-reactant by itself, from the clean face, goes on depositing its own metal", "325 to 525 °C": "the cycles deposit an excess of the co-reactant's metal; the co-reactant by itself, from the clean face, goes on depositing its own metal", "550 to 650 °C": "the cycles deposit an excess of the co-reactant's metal, off the film's composition; the co-reactant by itself, from the clean face, goes on depositing its own metal"}, "°C": [150, 200, 250, 300, 350], "Ta in a cycle": [0, 0, 0, 0, 0, 0, 0], "Ta from the precursor alone, with no sink for its carbon": [0, 0, 0, 0, 0, 0, 0], "Ta from the precursor alone, if its residues can form solids, and its carbon graphite, with no barrier": [0, 0, 0, 0, 0, 0, 0], "C left in broken ligands by its first dose": [0.007, 0.0086, 0.0077, 0.019, 0.21, 1.6, 4.2], "at_100_°C_where_the_cycles_give_no_growth": {"left_on_each_nm2": {"Al*": 17, "H*": 13, "AlH3*": 5.4, "TaCp(CO)*": 2.8}}}, "r²SCAN+rVV10": {"outcomes": {"50 to 100 °C": "no growth of Al3Ta, with solid C favoured", "125 °C": "no growth of Al3Ta, with solid C favoured; the co-reactant by itself, from the clean face, goes on depositing its own metal", "150 to 200 °C": "the cycles deposit an excess of the co-reactant's metal, with solid C favoured; the co-reactant by itself, from the clean face, goes on depositing its own metal", "225 to 275 °C": "the cycles deposit an excess of the co-reactant's metal, with solid Al2O3 favoured; the co-reactant by itself, from the clean face, goes on depositing its own metal", "300 to 325 °C": "the cycles deposit an excess of the co-reactant's metal, with solid Al4C3 favoured; the co-reactant by itself, from the clean face, goes on depositing its own metal", "350 to 625 °C": "the cycles deposit an excess of the co-reactant's metal; the co-reactant by itself, from the clean face, goes on depositing its own metal", "650 °C": "the cycles deposit an excess of the co-reactant's metal, off the film's composition; the co-reactant by itself, from the clean face, goes on depositing its own metal"}, "°C": [150, 200, 250, 300, 350], "Ta in a cycle": [0, 0, 0, 0, 0, 0, 0], "Ta from the precursor alone, with no sink for its carbon": [0, 0, 0, 0, 0, 0, 0], "Ta from the precursor alone, if its residues can form solids, and its carbon graphite, with no barrier": [0, 0, 0, 0, 0, 0, 0], "atoms from AlH3(N(CH3)3) alone, in one dose after a long exposure of the clean face": [0, 1.5, 48, 910, 11000, 79000, 380000], "C left in broken ligands by its first dose": [0, 0, 0, 0, 0.0079, 0.048, 0.46], "at_125_°C_where_the_cycles_give_no_growth": {"left_on_each_nm2": {"Al*": 15, "H*": 13, "AlH3*": 5.4, "TaCp(CO)*": 1.8}}}, "optB88-vdW": {"outcomes": {"50 to 75 °C": "no growth of Al3Ta, with solid C favoured", "100 °C": "no growth of Al3Ta, with solid C favoured; the co-reactant by itself, from the clean face, goes on depositing its own metal", "125 to 200 °C": "the cycles deposit an excess of the co-reactant's metal, with solid C favoured; the co-reactant by itself, from the clean face, goes on depositing its own metal", "225 °C": "the cycles deposit an excess of the co-reactant's metal, with solid Al2O3 favoured; the co-reactant by itself, from the clean face, goes on depositing its own metal", "250 to 325 °C": "the cycles deposit an excess of the co-reactant's metal, with solid Al4C3 favoured; the co-reactant by itself, from the clean face, goes on depositing its own metal", "350 to 475 °C": "the cycles deposit an excess of the co-reactant's metal; the co-reactant by itself, from the clean face, goes on depositing its own metal", "500 to 600 °C": "the cycles deposit an excess of the co-reactant's metal, off the film's composition; the co-reactant by itself, from the clean face, goes on depositing its own metal", "625 to 650 °C": "the cycles deposit an excess of the co-reactant's metal, off the film's composition; a dose converts or removes nearly all of the main solid within reach, so the amounts may depend on that assumed depth; the co-reactant by itself, from the clean face, goes on depositing its own metal"}, "°C": [150, 200, 250, 300, 350], "Ta in a cycle": [0, 0, 0, 0, 0, 0, 0], "Ta from the precursor alone, with no sink for its carbon": [0, 0, 0, 0, 0, 0, 0], "Ta from the precursor alone, if its residues can form solids, and its carbon graphite, with no barrier": [0, 0, 0, 0, 0, 0, 0], "atoms from AlH3(N(CH3)3) alone, in one dose after a long exposure of the clean face": [0.22, 13, 280, 3000, 21000, 91000], "C left in broken ligands by its first dose": [0.039, 0.04, 0.023, 0.024, 0.18, 1.6, 4.3], "at_100_°C_where_the_cycles_give_no_growth": {"left_on_each_nm2": {"Al*": 17, "H*": 13, "AlH3*": 5.4, "TaCp(CO)*": 2.8}}}, "RPBE": {"outcomes": {"50 to 75 °C": "no growth of Al3Ta", "100 °C": "no growth of Al3Ta; the co-reactant by itself, from the clean face, goes on depositing its own metal", "125 to 650 °C": "the cycles deposit an excess of the co-reactant's metal; the co-reactant by itself, from the clean face, goes on depositing its own metal"}, "°C": [150, 200, 250, 300, 350], "Ta in a cycle": [0, 0, 0, 0, 0, 0, 0], "Ta from the precursor alone, with no sink for its carbon": [0, 0, 0, 0, 0, 0, 0], "Ta from the precursor alone, if its residues can form solids, and its carbon graphite, with no barrier": [0, 0, 0, 0, 0, 0, 0], "atoms from AlH3(N(CH3)3) alone, in one dose after a long exposure of the clean face": [0.39, 8.3, 3500, 11000, 24000], "C left in broken ligands by its first dose": [0, 0, 0, 0, 0, 0, 0], "at_100_°C_where_the_cycles_give_no_growth": {"left_on_each_nm2": {"Al*": 16, "H*": 8.2, "AlH3*": 5.4}}}, "rev-vdW-DF2, if every adsorbate crowds every other": {"50 to 125 °C": "no growth of Al3Ta, with solid C favoured", "150 to 200 °C": "no growth of Al3Ta, with solid C favoured; the co-reactant by itself, from the clean face, goes on depositing its own metal", "225 °C": "the cycles deposit an excess of the co-reactant's metal, with solid C favoured; the co-reactant by itself, from the clean face, goes on depositing its own metal", "250 to 300 °C": "the cycles deposit an excess of the co-reactant's metal, with solid Al4C3 favoured; the co-reactant by itself, from the clean face, goes on depositing its own metal", "325 to 650 °C": "the cycles deposit an excess of the co-reactant's metal; the co-reactant by itself, from the clean face, goes on depositing its own metal"}}, "one_simulated_cycle": {"about": "Only the largest amounts are given.", "doses": [{"dose": "TaCp(CO)4", "gases_given_off_less_taken_up": {"H2(g)": 0.11}, "left_after_its_purge": {"Al*": 17, "Ta(Cp)*": 1.9, "Ta(cyclo[CCHCHCHCH])*": 1.0}, "change_in_solids": {"Al(s)": 0.085}}, {"dose": "AlH3(N(CH3)3)", "gases_given_off_less_taken_up": {"H2(g)": 1700000, "AlH3(N(CH3)3)(g)": -1200000, "N(CH3)3(g)": 1200000, "AlH3(g)": 120000}, "left_after_its_purge": {"Al*": 17, "Ta(Cp)*": 2.1, "Ta(cyclo[CCHCHCHCH])*": 0.78}, "change_in_solids": {"Al(s)": 1100000}}]}, "simulated_window_up_to_400_°C": {"rev-vdW-DF2": "none", "r²SCAN+rVV10": "none", "optB88-vdW": "none", "RPBE": "none", "agreement": "No functional has one.", "rev-vdW-DF2, if every adsorbate crowds every other": "none"}}